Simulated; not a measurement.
{"formula": "K2BO3", "space_group": "P6_3/mmc", "property": "relaxed structure and formation energy", "method": {"name": "r²SCAN", "program": "dft", "known_error": "On oxides and halides in our tests, it missed measured formation enthalpies by 0.07 eV per atom and volumes by 1% on average. Its competing phases and elements may have used any of our builds. Put on one zero, their energies agreed within 0.13 meV per atom in nine of ten, but about one magnetic run in fifty ended in another state."}, "notes": ["A learned potential took the relaxation's first steps, and DFT finished it. No distortion of lower symmetry was looked for, except any that an order of spins or orbitals brings, so the crystal may be unstable against one.", "The hull is built from a list of measured and predicted phases of these elements, in the same method. Most of those were relaxed by a learned potential and then loosely by DFT, which in a few left the potential's cell as it was.", "A label such as K1 counts that element's sites, in the structure's order.", "The formation energy is relative to bcc K, α-rhombohedral B and O₂ molecules.", "Our list of phases has no other structure of this formula, so none was compared.", "Its gap is called direct or indirect in the zone of the magnetic cell, which is twice as large as the crystal's primitive cell and folds its bands.", "r²SCAN can choose the wrong magnetic order, or give one to a crystal that really has none."], "caution": "Some of these results are doubtful; see the notes after them.", "values": {"formation_energy_eV_per_atom": -2.006, "energy_above_hull_meV_per_atom": 68, "cohesive_energy_eV_per_atom": 4.74, "band_gap_eV": 1.17, "gap_is_direct": false, "least_direct_gap_eV": 1.26, "density_g_per_cm3": 2.2, "volume_Å3_per_atom": 17.22, "magnetic_order": "antiferromagnetic", "kind_of_order_is_decided_in_this_method": true, "net_moment_μB_per_formula_unit": 0.0, "dimensions_of_bonding": 3, "is_polar": false, "nearest_neighbours_Å": {"B–O": 1.36, "K–O": 2.67}, "neighbours": {"K1": "6 O at 2.67 Å [KO₆ octahedron, angles 83 to 97°]", "K2": "6 O at 2.97 Å", "B": "3 O at 1.36 Å", "O": "1 B at 1.36 Å and 4 K (2 at 2.67 and 2 at 2.97 Å)"}, "shortest_distances_of_other_pairs_Å": {"K–K": 3.42}, "lowest_mixture_of_other_formulas": [{"formula": "K4B2O5", "space_group": "C2/c", "share_of_atoms": 0.611, "formation_energy_eV_per_atom": -2.24, "structure_is_by_analogy": true}, {"formula": "KBO2", "space_group": "R-3c", "share_of_atoms": 0.222, "formation_energy_eV_per_atom": -2.467, "structure_is_from": "the Materials Project"}, {"formula": "KO2", "space_group": "P2_1/c", "share_of_atoms": 0.167, "formation_energy_eV_per_atom": -0.941, "structure_is_from": "the Materials Project"}], "energy_above_that_mixture_meV_per_atom": 68}, "structure": {"cell": {"a": 5.904, "c": 6.846}, "sites": [["K", "2a", 0, 0, 0], ["K", "2c", "1/3", "2/3", 0.25], ["B", "2d", "1/3", "2/3", 0.75], ["O", "6h", 0.7994, 0.5988, 0.25]], "relaxed_in": "r²SCAN", "before_relaxation": {"source": "a calculated one from the Alexandria database", "space_group": "P6_3/mmc", "cell": {"a": 5.953, "c": 7.089}, "sites": [["K", "2a", 0, 0, 0], ["K", "2c", "1/3", "2/3", 0.25], ["B", "2d", "1/3", "2/3", 0.75], ["O", "6h", 0.7994, 0.5988, 0.25]]}}, "notes_on_the_results": {"notes": ["The relaxed crystal is itself among the listed phases, one from Alexandria.", "Where a spin is spread over several atoms, as here, the gap in r²SCAN was typically about half of HSE06's in our tests."]}, "run_times": {"relaxation_and_ground_state": ["The learned potential PET-MAD, first guess at the structure, which DFT may not use (12 atoms): 11 s on 4 vCPUs (AMD EPYC).", "r²SCAN single point, 18 runs: from 6 s (12 atoms, 48 k-points, light settings) to 33 s (12 atoms, 288 k-points, spin-polarised) on 4 vCPUs (Intel Xeon), summing to 6.0 min.", "r²SCAN single point (24 atoms, 144 k-points, spin-polarised): 23 s on 16 vCPUs (Intel Xeon).", "r²SCAN relaxation (12 atoms, 4×4×4 k-mesh, spin-polarised, 6 steps): 20 s on 4 vCPUs (Intel Xeon).", "r²SCAN single point with band energies, 3 runs (24 atoms, 144 k-points, spin-polarised): from 17 s (bands at 10 k-points) to 55 s (bands at 32 k-points) on 16 vCPUs, summing to 90 s.", "Together these used 56 vCPU-minutes."]}}